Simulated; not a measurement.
{"formula": "TiTeSe", "space_group": "P3m1", "property": "band gap", "method": {"name": "HSE06, without phonons or spin–orbit coupling, but for the values that name the coupling", "program": "dft", "known_error": "In our tests HSE06 closed several narrow gaps, of up to 0.3 eV, and an optical one of 0.75 eV. A zero can also be false where the real crystal has a lower symmetry."}, "notes": ["The calculation keeps the crystal's symmetry, so it could miss a gap that needs orbitals or charges to order, or atoms to pair."], "values": {"band_gap_eV": 0.0, "band_gap_with_spin_orbit_eV": 0.0}, "structure": {"cell": {"a": 3.654, "c": 6.431}, "sites": [["Ti", "1a", 0, 0, 0], ["Te", "1b", "1/3", "2/3", 0.2827], ["Se", "1c", "2/3", "1/3", 0.7821]], "relaxed_in": "r²SCAN+rVV10", "starting_structure": "a calculated one from the Materials Project"}, "ground_state": {"method": "r²SCAN+rVV10", "program": "dft", "energy_above_hull_meV_per_atom": 0, "band_gap_eV": 0.0, "band_gap_with_spin_orbit_eV": 0.0, "magnetic_order": "none"}, "notes_on_the_results": {"notes": ["When HSE06 is made self-consistent with spin–orbit coupling, there is still no gap."]}, "run_times": {"this_property": ["HSE06 single point with band energies (3 atoms, 243 k-points, bands at 3 k-points): 19 s on 16 vCPUs (AMD EPYC).", "HSE06 single point (3 atoms, 243 k-points): 14 s on 16 vCPUs (AMD EPYC).", "r²SCAN+SOC single point with band energies (3 atoms, 405 k-points, with a search for the band edges over many further k-points): 14 s on 4 vCPUs (AMD EPYC).", "HSE06+SOC single point with band energies (3 atoms, 243 k-points, bands at 2 k-points): 2.3 min on 16 vCPUs (AMD EPYC).", "r²SCAN single point, 2 runs (3 atoms): 6 s (196 k-points) and 22 s (3,564 k-points) on 4 vCPUs (AMD EPYC).", "r²SCAN single point with band energies (3 atoms, 726 k-points, bands at 330 k-points): 17 s on 4 vCPUs (AMD EPYC).", "Together these used 49 vCPU-minutes."]}}